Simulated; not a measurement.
{"formula": "K3VO4", "space_group": "I-42m", "property": "piezoelectric response", "method": {"name": "r²SCAN, from the Berry phases and stresses of strained cells, the Born charges and the vibrations at Γ, at 0 K", "program": "dft", "known_error": "In our tests of r²SCAN on three crystals like wurtzite, d₃₃ was 2 to 20% from the measured one, and a soft crystal's coefficients, or those whose electrons' and atoms' parts largely cancel, can be much further off."}, "notes": ["The coefficients are the independent ones of one domain, in Voigt's notation, with x along a and y in the plane of a and b. e is for a held strain, and d for a free crystal. Both change sign in the inverted crystal.", "The remaining notes are on the crystal's structure and ground state.", "In a chromate or an alkali metal's vanadate, the gap in r²SCAN can be too wide, as four were by 15 to 23% in our tests."], "caution": "The crystal's structure or ground state is in some doubt; see the notes after the results.", "values": {"largest_longitudinal_e_C_per_m2": 0.49, "largest_longitudinal_d_pC_per_N": 25.5, "largest_shear_d_pC_per_N": 60.8, "size_of_hydrostatic_d_pC_per_N": 0.0, "largest_longitudinal_g_mV_m_per_N": 356, "largest_thickness_coupling_k2_percent": 8.3, "largest_shear_thickness_coupling_k2_percent": 27.9, "largest_clamped_film_e31f_C_per_m2": 0.61, "largest_harvesting_figure_GPa": 6.3, "e_C_per_m2": {"e14": -0.41, "e36": -0.47}, "d_pC_per_N": {"d14": -35.8, "d36": -60.8}, "elastic_constants_GPa": {"C11": 53.4, "C12": 27.9, "C13": 33.7, "C33": 44.8, "C44": 11.4, "C66": 7.7}}, "structure": {"cell": {"a": 5.596, "c": 10.262}, "sites": [["K", "2a", 0, 0, 0], ["K", "4d", 0, 0.5, 0.25], ["V", "2b", 0, 0, 0.5], ["O", "8i", 0.1787, 0.1787, 0.4045]], "relaxed_in": "r²SCAN", "starting_structure": "a calculated one from the Materials Project"}, "ground_state": {"method": "r²SCAN", "program": "dft", "energy_above_hull_meV_per_atom": 71, "magnetic_order": "none"}, "notes_on_the_results": {"notes": ["The longitudinal e is largest in size along (x, y, z) = (0.58, 0.58, 0.58), at −0.49 C/m². Of that, +0.42 comes from the electrons with the atoms held, and −0.91 from the atoms' shifts.", "A plate's most nearly longitudinal thickness vibration has a coupling k² of up to 8.3%, with the plate's normal along (x, y, z) = (0.58, 0.58, 0.57). Along it, the static permittivity with the cell held is 5.9, and the stiffness against stretching is 52 GPa. A shear thickness vibration's k² is up to 27.9%, with the normal along (x, y, z) = (0.74, 0.00, 0.67). Its motion is along (x, y, z) = (0.00, 1.00, 0.00), with an e of 0.44 C/m² in size and a stiffness at zero field of 9.4 GPa. The static permittivity along that normal is 5.9.", "In a film that its substrate holds in the plane, the transverse coefficient e₃₁,f, which is the charge on its faces for a stretch in the plane, is up to 0.61 C/m² in size, with the film's normal along (x, y, z) = (0.53, 0.53, 0.66). With that normal, e₃₁,f is +0.61 C/m² for a stretch along (x, y, z) = (0.71, −0.71, 0.00), against +0.46 for one across that. Of the +0.61, −0.49 comes from the electrons with the atoms held, and +1.10 from the atoms' shifts. The harvesting figure e₃₁,f²/ε is up to 6.3 GPa, with the normal along (x, y, z) = (0.54, 0.54, 0.64), where the film's relative permittivity is 6.6.", "In size, the largest longitudinal d is 25.5 pC/N, along (x, y, z) = (0.58, 0.58, 0.58). The largest voltage coefficient g of a plate with electrodes on its faces, which is d over the free crystal's permittivity, both along its normal, is 356 mV m/N, along (x, y, z) = (0.59, 0.59, 0.56). The largest shear coefficient of any cut is 60.8 pC/N in size, with the field along c, and the shear in the plane normal to the field. The crystal isn't polar, so an equal pressure on all sides gives no polarisation.", "The remaining notes are on the crystal's structure and ground state.", "The crystal's relaxation moved far from the starting structure.", "The crystal lies 71 meV per atom above another structure of this formula, one built by analogy with a form of K₃PO₄, in space group Pnma.", "Another structure of this formula, one from the Materials Project in space group P2_13, lies 55 meV per atom below the crystal."]}, "run_times": {"this_property": ["r²SCAN DFPT Γ-point phonons, permittivity and Born charges with their ground state (8 atoms, 75 k-points, further k-points of its own for the field's response): 11 s on 16 vCPUs (AMD EPYC).", "r²SCAN single point with Berry-phase polarisation, 5 runs (8 atoms, 5×5×5 k-mesh): 8 to 20 s each on 4 vCPUs (Intel Xeon), summing to 66 s.", "Together these used 7.3 vCPU-minutes."]}}